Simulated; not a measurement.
{"formula": "GaO", "space_group": "P4_12_12", "property": "phonon spectrum", "method": {"name": "harmonic phonons by finite displacements in r²SCAN", "program": "The DFT code for the forces and phonopy 4.13 for the dynamical matrices, with our own scripts for the force constants, their interpolation and the sums", "known_error": "In our tests of r²SCAN on insulators without moments, the highest optical frequency at Γ, without any longitudinal shift, was typically 1.3% from the measured one (91 crystals) and the entropy at 298 K 1.2% (62), with nine in ten within about 6 and 4%, but one soft polar mode was 30% too low. Those tests had phonopy's usual interpolation, and not this one, which hasn't been tested against measurement. It's least sure for the softest sound waves, which it can make too stiff or too soft, and so for the displacements, above all in layers, chains or molecules."}, "notes": ["The force constants are from frozen waves at 6 distinct wavevectors, on a superlattice that is at least 10 Å across.", "The LO–TO splitting is from Born charges and ε∞ found by perturbation theory with r²SCAN.", "The sums over the modes are given whether or not the crystal survives to each temperature, and leave out anharmonicity and thermal expansion.", "An instability between the calculated wavevectors could be missed, as could a weak one to a uniform strain.", "The Debye temperature is that of a Debye spectrum with the same mean frequency, and can lie far from the usual one, which rests on the sound waves.", "The remaining notes are on the crystal's structure and ground state.", "The crystal lies 61 meV per atom above another structure of this formula, one from our own calculations in space group Pbca.", "The gap in r²SCAN is typically 20 to 30% too narrow, by our tests."], "structure": {"cell": {"a": 5.351, "c": 8.961}, "sites": [["Ga", "8b", 0.0532, 0.1641, 0.1523], ["O", "8b", 0.0587, 0.7375, 0.4604]], "relaxed_in": "r²SCAN", "starting_structure": "a calculated one from the Alexandria database"}, "values": {"has_imaginary_modes": false, "highest_frequency_cm-1": 815, "optical_frequencies_at_gamma_cm-1": [55, 84, 104, 104, 110, 122, 130, 151, 155, 168, 168, 179, 179, 224, 224, 241, 243, 243, 246, 250, 250, 268, 268, 305, 320, 323, 323, 358, 360, 481, 481, 506, 506, 516, 518, 567, 567, 620, 653, 663, 663, 733, 774, 774, 815], "frequencies_at_zone_boundary_cm-1": {"Z": [53, 53, 56, 56, 90, 90, 122, 122, 133, 133, 138, 138, 158, 158, 175, 175, 200, 200, 240, 240, 250, 250, 251, 251, 292, 292, 304, 304, 332, 332, 349, 349, 491, 491, 513, 513, 540, 540, 584, 584, 656, 656, 668, 668, 745, 745, 803, 803], "M": [53, 53, 76, 76, 104, 104, 109, 109, 134, 134, 161, 161, 179, 179, 180, 180, 184, 184, 203, 203, 268, 268, 276, 276, 280, 280, 305, 305, 315, 315, 366, 366, 502, 502, 507, 507, 508, 508, 556, 556, 634, 634, 636, 636, 783, 783, 804, 804], "A": [62, 62, 62, 62, 98, 98, 98, 98, 151, 151, 151, 151, 178, 178, 178, 178, 217, 217, 217, 217, 242, 242, 242, 242, 299, 299, 299, 299, 344, 344, 344, 344, 504, 504, 504, 504, 535, 535, 535, 535, 635, 635, 635, 635, 793, 793, 793, 793], "R": [75, 75, 77, 77, 117, 117, 123, 123, 138, 138, 145, 145, 162, 162, 186, 186, 198, 198, 211, 211, 233, 233, 261, 261, 295, 295, 309, 309, 338, 338, 342, 342, 486, 486, 495, 495, 532, 532, 554, 554, 675, 675, 677, 677, 770, 770, 790, 790], "X": [83, 83, 89, 89, 104, 104, 113, 113, 132, 132, 153, 153, 165, 165, 170, 170, 194, 194, 228, 228, 243, 243, 266, 266, 293, 293, 304, 304, 321, 321, 361, 361, 483, 483, 495, 495, 528, 528, 555, 555, 664, 664, 688, 688, 764, 764, 796, 796]}, "dispersion_cm-1": {"(ζ, 0, 0)": {"ζ = 0": [0, 0, 0, 55, 84, 104, 106, 110, 122, 130, 151, 155, 168, 169, 179, 182, 224, 224, 241, 243, 246, 246, 250, 259, 268, 273, 305, 320, 323, 329, 358, 360, 481, 481, 506, 506, 516, 518, 567, 608, 620, 653, 663, 733, 741, 774, 774, 815], "ζ = 1/4*": [48, 55, 71, 82, 90, 97, 110, 112, 128, 135, 147, 155, 164, 165, 173, 178, 203, 219, 232, 237, 241, 249, 261, 264, 271, 284, 305, 314, 324, 325, 360, 361, 481, 482, 501, 504, 517, 523, 558, 582, 634, 674, 676, 700, 767, 769, 774, 811], "ζ = 1/2": [83, 83, 89, 89, 104, 104, 113, 113, 132, 132, 153, 153, 165, 165, 170, 170, 194, 194, 228, 228, 243, 243, 266, 266, 293, 293, 304, 304, 321, 321, 361, 361, 483, 483, 495, 495, 528, 528, 555, 555, 664, 664, 688, 688, 764, 764, 796, 796]}, "(ζ, ζ, 0)": {"ζ = 0": [0, 0, 0, 55, 84, 104, 106, 110, 122, 130, 151, 155, 168, 169, 179, 182, 224, 224, 241, 243, 246, 246, 250, 259, 268, 273, 305, 320, 323, 329, 358, 360, 481, 481, 506, 506, 516, 518, 567, 608, 620, 653, 663, 733, 741, 774, 774, 815], "ζ = 1/4*": [38, 66, 81, 86, 96, 100, 107, 122, 138, 139, 146, 148, 157, 167, 176, 177, 196, 217, 225, 225, 241, 257, 264, 268, 276, 285, 307, 308, 322, 326, 361, 364, 484, 485, 503, 510, 511, 525, 544, 586, 632, 642, 680, 687, 766, 778, 785, 810], "ζ = 1/2": [53, 53, 76, 76, 104, 104, 109, 109, 134, 134, 161, 161, 179, 179, 180, 180, 184, 184, 203, 203, 268, 268, 276, 276, 280, 280, 305, 305, 315, 315, 366, 366, 502, 502, 507, 507, 508, 508, 556, 556, 634, 634, 636, 636, 783, 783, 804, 804]}, "(0, 0, ζ)": {"ζ = 0": [0, 0, 0, 55, 84, 104, 104, 110, 122, 130, 151, 155, 168, 168, 179, 179, 224, 224, 241, 243, 243, 246, 250, 250, 268, 268, 305, 320, 323, 323, 358, 360, 481, 506, 506, 516, 518, 567, 567, 588, 653, 663, 663, 670, 733, 774, 774, 815], "ζ = 1/4*": [28, 30, 61, 64, 76, 88, 103, 118, 127, 135, 155, 156, 159, 162, 168, 184, 207, 214, 230, 246, 247, 248, 249, 252, 283, 286, 300, 315, 316, 337, 352, 356, 484, 499, 511, 514, 526, 554, 577, 587, 654, 660, 666, 669, 736, 758, 789, 812], "ζ = 1/2": [53, 53, 56, 56, 90, 90, 122, 122, 133, 133, 138, 138, 158, 158, 175, 175, 200, 200, 240, 240, 250, 250, 251, 251, 292, 292, 304, 304, 332, 332, 349, 349, 491, 491, 513, 513, 540, 540, 584, 584, 656, 656, 668, 668, 745, 745, 803, 803]}}, "density_of_states": {"bin_width_cm-1": 50, "percent_of_modes": [1, 10, 12, 13, 10, 9, 9, 3, 0, 5, 8, 3, 3, 5, 0, 7, 1]}, "mean_frequency_cm-1": 340, "mean_frequency_by_element_cm-1": {"Ga": 225, "O": 455}, "debye_temperature_of_the_mean_frequency_K": 652, "widest_gap_cm-1": 115, "branch_groups": [{"branches": 32, "range_cm-1": [0, 366], "kinetic_energy_percent": {"Ga": 70, "O": 30}}, {"branches": 8, "range_cm-1": [481, 608], "kinetic_energy_percent": {"O": 88, "Ga": 12}}, {"branches": 8, "range_cm-1": [620, 815], "kinetic_energy_percent": {"O": 93}}], "zero_point_energy_meV_per_atom": 63.2, "vibrational_free_energy_meV_per_atom": {"50 K": 63, "100 K": 61, "200 K": 50, "298 K": 31, "600 K": -63, "1000 K": -243}, "vibrational_entropy_J_per_K_mol_atoms": {"50 K": 1.8, "100 K": 6.2, "200 K": 14.8, "298 K": 21.9, "600 K": 37.0, "1000 K": 49.1}, "isochoric_heat_capacity_J_per_K_mol_atoms": {"50 K": 3.8, "100 K": 9.2, "200 K": 15.9, "298 K": 19.4, "600 K": 23.2, "1000 K": 24.3}, "isochoric_specific_heat_at_298_K_J_per_g_K": 0.453, "mean_on_site_force_constant_N_per_m": {"Ga": 282, "O": 246}, "rms_displacement_along_one_axis_at_298_K_Å": {"Ga": 0.082, "O": 0.103}, "rms_displacement_along_one_axis_at_0_K_Å": {"Ga": 0.04, "O": 0.06}, "rms_displacement_by_axis_at_298_K_Å": {"Ga": {"c": 0.071, "perpendicular to c": 0.087}, "O": {"c": 0.082, "perpendicular to c": 0.112}}}, "ground_state": {"method": "r²SCAN", "program": "dft", "energy_above_hull_meV_per_atom": 61, "magnetic_order": "none"}, "notes_on_the_results": {"notes": ["For the interpolation, each force constant, apart from the dipoles' part, which is summed by Ewald's method, is shared among its pair's periodic images, with weights that fall as the seventh power of their distance, and the shares are then adjusted to meet Born and Huang's conditions of rotational invariance and zero stress. That leaves the modes at the superlattice's own wavevectors as they were calculated.", "The optical frequencies at Γ are without the shift of the longitudinal modes, which takes none above the highest.", "The zone's boundary is listed only where a wave doubles the cell. The softest mode there has 86% of its kinetic energy on Ga and 14% on O, and moves the atoms mostly perpendicular to c. Ga moves furthest.", "The dispersion's lines are in the reciprocal axes of the conventional cell, and run from Γ up to the wave that doubles the primitive cell. A point with * is interpolated, which is least sure for the lowest branches, and can make a real mode imaginary, or an imaginary one real. At ζ = 0 the longitudinal modes have their shift for that direction."]}, "run_times": {"this_property": ["r²SCAN single point, 13 runs (16 atoms, 64 k-points): 17 to 36 s each on 4 vCPUs (AMD EPYC), summing to 5.8 min.", "r²SCAN single point, 42 runs (32 atoms, 32 k-points): 10 to 20 s each on 16 vCPUs (AMD EPYC), summing to 12 min.", "r²SCAN DFPT permittivity and Born charges with their ground state (16 atoms, 36 k-points, further k-points of its own for the field's response): 14 s on 16 vCPUs (AMD EPYC).", "phonopy, phonon spectrum and thermal properties from given force constants (16 atoms): 4 s on 4 vCPUs (Intel Xeon).", "phonopy, phonon spectrum and thermal properties from given force constants (16 atoms): 14 s on 1 vCPU (Intel Xeon).", "phonopy, phonon density of states from given force constants (16 atoms): 3 s on 1 vCPU (Intel Xeon).", "phonopy, phonon dispersion from given force constants (16 atoms): 1 s on 1 vCPU (Intel Xeon).", "Together these used 3.6 vCPU-hours."]}}